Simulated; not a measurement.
{"formula": "C4H14N16O2", "space_group": "P-1", "property": "electric field gradients and quadrupole couplings", "method": {"name": "r²SCAN+rVV10", "program": "dft", "known_error": "In our tests on 74 crystals, 83 quadrupole couplings of various elements lay typically 10% from the measured ones, and within 25% four times in five, though small ones can be far off."}, "notes": ["The gradients are for atoms at rest. Vzz is the tensor's principal value of largest size. A coupling is the size of eQVzz/h, for the isotope's tabulated quadrupole moment Q (Stone, IAEA, INDC(NDS)-0833, 2021). A site's number counts its element's sites in the structure's order.", "Our tests had no ²H, and no ¹⁴N in a molecule. Where water or a CH₃, NH₃ or NH₄ group turns, a measured coupling is an average, and can be far smaller.", "The remaining notes are on the crystal's structure and ground state.", "In a crystal of molecules, the gap in r²SCAN+rVV10 was typically 35 to 45% narrower than by G₀W₀ in our tests."], "caution": "Some of these results are doubtful; see the notes after them.", "values": {"sites": {"C1": {"Vzz_1e21_V_per_m2": -1.12, "asymmetry": 0.38}, "C2": {"Vzz_1e21_V_per_m2": 2.64, "asymmetry": 0.23}, "H1": {"Vzz_1e21_V_per_m2": 3.54, "asymmetry": 0.17, "isotope": "2H", "quadrupole_coupling_size_MHz": 0.245, "highest_NQR_line_MHz": 0.194}, "H2": {"Vzz_1e21_V_per_m2": 3.1, "asymmetry": 0.21, "isotope": "2H", "quadrupole_coupling_size_MHz": 0.214, "highest_NQR_line_MHz": 0.172}, "H3": {"Vzz_1e21_V_per_m2": 2.86, "asymmetry": 0.23, "isotope": "2H", "quadrupole_coupling_size_MHz": 0.198, "highest_NQR_line_MHz": 0.16}, "H4": {"Vzz_1e21_V_per_m2": 2.88, "asymmetry": 0.27, "isotope": "2H", "quadrupole_coupling_size_MHz": 0.199, "highest_NQR_line_MHz": 0.163}, "H5": {"Vzz_1e21_V_per_m2": 3.42, "asymmetry": 0.16, "isotope": "2H", "quadrupole_coupling_size_MHz": 0.236, "highest_NQR_line_MHz": 0.187}, "H6": {"Vzz_1e21_V_per_m2": 3.03, "asymmetry": 0.22, "isotope": "2H", "quadrupole_coupling_size_MHz": 0.21, "highest_NQR_line_MHz": 0.169}, "H7": {"Vzz_1e21_V_per_m2": 3.11, "asymmetry": 0.2, "isotope": "2H", "quadrupole_coupling_size_MHz": 0.215, "highest_NQR_line_MHz": 0.172}, "O": {"Vzz_1e21_V_per_m2": 25.3, "asymmetry": 0.29, "isotope": "17O", "quadrupole_coupling_size_MHz": 15.6, "highest_NQR_line_MHz": 4.62}, "N1": {"Vzz_1e21_V_per_m2": 7.84, "asymmetry": 0.81, "Vzz_axis": "at 22° to its shortest bond (to N)", "isotope": "14N", "quadrupole_coupling_size_MHz": 3.87, "highest_NQR_line_MHz": 3.69}, "N2": {"Vzz_1e21_V_per_m2": -4.75, "asymmetry": 0.12, "Vzz_axis": "at 90° to its shortest bond (to O)", "isotope": "14N", "quadrupole_coupling_size_MHz": 2.35, "highest_NQR_line_MHz": 1.83}, "N3": {"Vzz_1e21_V_per_m2": -7.78, "asymmetry": 0.66, "Vzz_axis": "at 40° to its shortest bond (to C)", "isotope": "14N", "quadrupole_coupling_size_MHz": 3.84, "highest_NQR_line_MHz": 3.51}, "N4": {"Vzz_1e21_V_per_m2": 8.34, "asymmetry": 0.58, "Vzz_axis": "at 30° to its shortest bond (to N)", "isotope": "14N", "quadrupole_coupling_size_MHz": 4.12, "highest_NQR_line_MHz": 3.69}, "N5": {"Vzz_1e21_V_per_m2": -7.34, "asymmetry": 0.51, "Vzz_axis": "at 87° to the line to its nearest atom, an H", "isotope": "14N", "quadrupole_coupling_size_MHz": 3.63, "highest_NQR_line_MHz": 3.18}, "N6": {"Vzz_1e21_V_per_m2": -11.5, "asymmetry": 0.82, "Vzz_axis": "at 66° to the line to its nearest atom, an H", "isotope": "14N", "quadrupole_coupling_size_MHz": 5.71, "highest_NQR_line_MHz": 5.45}, "N7": {"Vzz_1e21_V_per_m2": -7.78, "asymmetry": 0.4, "Vzz_axis": "at 86° to the line to its nearest atom, an H", "isotope": "14N", "quadrupole_coupling_size_MHz": 3.85, "highest_NQR_line_MHz": 3.27}, "N8": {"Vzz_1e21_V_per_m2": -11.6, "asymmetry": 0.52, "Vzz_axis": "at 83° to the line to its nearest atom, an H", "isotope": "14N", "quadrupole_coupling_size_MHz": 5.74, "highest_NQR_line_MHz": 5.06}}}, "structure": {"cell": {"a": 3.484, "b": 8.163, "c": 11.191, "alpha": 102.34, "beta": 98, "gamma": 87.76}, "sites": [["C", "2i", 0.0375, 0.0779, 0.044], ["C", "2i", 0.4481, 0.252, 0.706], ["H", "2i", 0.0851, 0.7677, 0.5021], ["H", "2i", 0.2493, 0.0344, 0.7368], ["H", "2i", 0.3367, 0.2865, 0.8841], ["H", "2i", 0.3118, 0.5549, 0.3481], ["H", "2i", 0.3942, 0.022, 0.5922], ["H", "2i", 0.5369, 0.459, 0.843], ["H", "2i", 0.5173, 0.7131, 0.5609], ["O", "2i", 0.0592, 0.3416, 0.3153], ["N", "2i", -0.031, 0.1035, 0.1619], ["N", "2i", 0.0796, 0.2619, 0.2051], ["N", "2i", 0.1807, 0.2126, 0.0175], ["N", "2i", 0.2072, 0.3302, 0.1207], ["N", "2i", 0.4249, 0.3411, 0.8183], ["N", "2i", 0.3717, 0.7678, 0.4935], ["N", "2i", 0.335, 0.0933, 0.6735], ["N", "2i", 0.431, 0.672, 0.3774]], "relaxed_in": "r²SCAN+rVV10", "starting_structure": "a calculated one from the Materials Cloud three-dimensional crystals database, as copied in the data set Massive Atomic Diversity"}, "ground_state": {"method": "r²SCAN+rVV10", "program": "dft", "energy_above_hull_meV_per_atom": 263, "magnetic_order": "none"}, "notes_on_the_results": {"notes": ["By Löwdin's projections, N4's p orbital along the axis of Vzz holds 0.93 electrons, and the two across it 1.36 each on average; N6's p orbital along the axis of Vzz holds 1.77 electrons, and the two across it 1.18 each on average; N8's p orbital along the axis of Vzz holds 1.69 electrons, and the two across it 1.16 each on average. These counts move charge from anions to cations, so they compare only between sites with like neighbours, and to about 0.03 electron. In our tests such counts followed large changes of a gradient, but not always those of about 10%.", "Where the asymmetry is near 1, Vzz's sign and axis say little.", "The remaining notes are on the crystal's structure and ground state.", "The crystal's relaxation moved far from the starting structure."]}, "run_times": {"this_property": ["r²SCAN+rVV10 single point with electric field gradients (36 atoms, 132 k-points): 7 s on 16 vCPUs (AMD EPYC).", "r²SCAN+rVV10 single point (36 atoms, 132 k-points): 17 s on 16 vCPUs (Intel Xeon).", "Together these used 6.4 vCPU-minutes."]}}